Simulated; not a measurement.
{"formula": "ZrAgSn", "space_group": "Pnma", "property": "Mössbauer parameters", "of": {"nucleus": "119Sn"}, "method": {"name": "r²SCAN", "program": "dft", "known_error": "In our tests its isomer shifts missed 27 measured ones by 0.12 mm/s on average, and its splittings were typically a quarter off, and too large for tin(II)."}, "notes": ["The parameters are for atoms at rest. Velocities are for the γ ray of 23.87 keV. The splitting has the sign of eQVzz, for the excited level's tabulated quadrupole moment Q of −132 mb (Stone, IAEA, INDC(NDS)-0833, 2021).", "The isomer shift is against CaSnO₃ or SnO₂, from the density at the nucleus by a straight line that is fitted to the measured shifts of 27 sites. How well it ranks similar crystals hasn't been tested.", "Spin–orbit coupling is left out, which can move the gradients at and beside Sn. In our tests it moved some heavy elements' by next to nothing, and Bi's in Bi₂Se₃ by over half."], "structure": {"cell": {"a": 6.648, "b": 4.605, "c": 8.139}, "sites": [["Zr", "4c", 0.0082, 0.25, 0.2257], ["Ag", "4c", 0.1903, 0.25, 0.5801], ["Sn", "4c", 0.2525, 0.25, 0.9105]], "relaxed_in": "r²SCAN", "starting_structure": "a calculated one from the Open Quantum Materials Database"}, "values": {"sites": {"Sn": {"isomer_shift_mm_per_s": 1.6, "quadrupole_splitting_mm_per_s": -0.64, "Vzz_1e21_V_per_m2": 7.67, "asymmetry": 0.21, "Vzz_axis": "at 65° to its shortest bond (to Ag)"}}}, "ground_state": {"method": "r²SCAN", "program": "dft", "energy_above_hull_meV_per_atom": 90, "magnetic_order": "none"}, "notes_on_the_results": {"notes": ["By Löwdin's projections, Sn's valence shell holds 1.41 s and 3.35 p electrons, of which the p orbital along the axis of Vzz holds 1.08 electrons, and the two across it 1.14 each on average. These counts move charge from anions to cations, so they compare only between sites with like neighbours, and to about 0.03 electron. In our tests an imbalance of under 0.2 electron followed the gradient poorly. In a few test crystals an s electron was worth about +3.6 mm/s of shift, and a p electron −0.4."]}, "run_times": {"this_property": ["r²SCAN single point with electric field gradients, 2 runs (12 atoms): 11 s (360 k-points) and 21 s (756 k-points) on 16 vCPUs (Intel Xeon).", "r²SCAN single point (12 atoms, 360 k-points): 9 s on 16 vCPUs (AMD EPYC).", "Together these used 11 vCPU-minutes."]}}